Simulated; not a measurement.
{"formula": "Ni2ZrIn", "space_group": "Fm-3m", "property": "electron–phonon coupling and superconductivity", "method": {"name": "Harmonic phonons and their coupling to the electrons by linear response in r²SCAN, without spin–orbit coupling, and then the isotropic Eliashberg equations, with an assumed μ* of 0.13, the conventional value (arXiv:cond-mat/9604124), which we take at the phonons' root mean square energy", "program": "dft", "known_error": "In our tests on 39 superconductors it gave 0.3 to 5.5 times the measured transition temperature, and typically 1.3 times, on 20 its λ was typically 1.5 times the value inferred from experiment, and a few metals that hardly superconduct, or don't, got transitions of up to 12 K."}, "notes": ["The mesh of phonons stands for a supercell 13 Å wide. The electrons' smearing of 0.4 eV, with which the phonons were calculated, can hide a weak charge-density wave. For the sums over the Fermi surface, the phonons and their coupling were interpolated onto a much denser mesh.", "Spin fluctuations are left out, and if they are strong here they would lower the transition, or remove it.", "In our test, V and two compounds of Ni got three to five times their measured transitions, and other crystals that are rich in V, Cr or Ni may too.", "Our own script gets the gap at 0 K, which is Δ and not 2Δ, from the isotropic transition by Mitrović's fit, the coherence length from that gap, and the penetration depth from λ and the plasma energy, as means over directions for a crystal without defects."], "caution": "Some of these results are doubtful; see the notes after them.", "structure": {"cell": {"a": 6.269}, "sites": [["Ni", "8c", 0.25, 0.25, 0.25], ["Zr", "4a", 0, 0, 0], ["In", "4b", 0.5, 0.5, 0.5]], "relaxed_in": "r²SCAN", "starting_structure": "a calculated one from the Materials Project"}, "values": {"electron_phonon_coupling_lambda": 0.66, "lambda_by_the_element_that_moves": {"Ni": 0.43, "Zr": 0.09, "In": 0.14}, "three_lowest_branches_share_of_lambda_percent": 56, "most_strongly_coupled_share_of_the_zone_that_gives_half_of_lambda_percent": 38, "superconducting_temperature_K": 2.7, "superconducting_temperature_at_other_mu_star_K": {"0.10": 3.8, "0.16": 1.8}, "superconducting_temperature_anisotropic_K": 2.9, "superconducting_temperature_by_mcmillans_formula_K": 2.9, "superconducting_temperature_by_allen_and_dynes_formula_K": 3.0, "superconducting_gap_meV": 0.42, "gap_spread_percent": 55, "london_penetration_depth_nm": 61, "coherence_length_nm": 110, "sommerfeld_coefficient_with_phonon_enhancement_mJ_per_K2_per_mol_of_formula_units": 12, "states_of_both_spins_at_fermi_level_per_eV_per_atom": 0.79, "plasma_energy_eV": 4.2, "root_mean_square_fermi_speed_1e6_m_per_s": 0.36, "coupling_weighted_logarithmic_mean_phonon_energy_meV": 11, "coupling_weighted_root_mean_square_phonon_energy_meV": 13, "lambda_times_mean_square_phonon_energy_meV2": 120, "phonon_energy_below_which_half_of_lambda_lies_meV": 11, "highest_phonon_energy_meV": 26}, "ground_state": {"method": "r²SCAN", "program": "dft", "energy_above_hull_meV_per_atom": 1, "magnetic_order": "none"}, "notes_on_the_results": {"notes": ["The anisotropic transition temperature is from equations that let the gap vary over the Fermi surface, and follow the density of states away from the Fermi level. At a quarter of that temperature, the middle 90% of the states at the Fermi level have gaps of 0.26 to 0.49 meV, a spread of 55% of their mean.", "With an eighth of the points on the mesh for the Fermi surface, λ comes out 3% lower, and the transition 0.2 K lower. The full mesh's density of states is within 3% of the converged one. The phonons' own mesh wasn't refined. The phonons were calculated directly at none of the wavevectors that would double the primitive cell, so an instability there could be missed."]}, "run_times": {"this_property": ["r²SCAN single point (4 atoms, 5×5×5 k-mesh): 6 s on 4 vCPUs (AMD EPYC).", "r²SCAN relaxation, 2 runs (4 atoms, 2 steps): 6 s (9×9×9 k-mesh) and 10 s (15×15×15 k-mesh) on 4 vCPUs (AMD EPYC).", "r²SCAN DFPT electron–phonon coupling with its ground state, Boltzmann resistivity and Eliashberg equations (4 atoms, 9×9×9 k-mesh, 3×3×3 q-mesh, 22×22×22 fine k- and q-mesh): 14 min on 16 vCPUs (AMD EPYC).", "Together these used 3.9 vCPU-hours."]}}